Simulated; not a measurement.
{"material": "amorphous Si₂N₂O", "defect": "Bi in place of Si", "method": "These results are calculated by density functional theory, in the hybrid HSE06 unless a key names another functional. The film is modelled by 6 periodic cells, with no surface, which were chosen from 32 for a low energy, a wide gap and few dangling bonds. First the learned potential PET-MAD-S 1.6 quenched 1 from the melt at about 60 K/ps, with springs to keep hot anions from pairing; learned NEP potentials quenched 5 from the melt at about 4 K/ps and a chosen density, with springs against gas molecules, and the learned PET-MAD-S 1.6 annealed those. r²SCAN then aged each by keeping whichever of over 100 local disturbances lowered it, and r²SCAN+rVV10 relaxed it to zero stress. Plain r²SCAN then relaxed its atoms once more. Each site is a random Si atom of a cell. The film only relaxes about the defect, and isn't melted or annealed with it, so an impurity that was there during growth may be bonded otherwise. Our plane-wave PAW DFT code relaxed each charge at fixed volume and spin, first in r²SCAN (500 eV) from distorted starts and from the neighbouring charges' structures, and then in HSE06 (450 eV) from the best of those, at the k-point (¼, ¼, ¼), with Γ too for the band edges. Spin–orbit coupling and zero-point motion are left out. Charged cells have Kumagai and Oba's correction, and vertical levels that of Gake et al., both in our own code, with the film's dielectric constants from perturbation theory in r²SCAN, at Γ in one to three of its cells.", "known_error": "In our tests, mostly on vacancies, H and main-group guests in oxides and nitrides, a site's thermodynamic level in HSE06 moved by 0.05 eV in VASP at the same structures (root mean square), by 0.2 in a cell four times as large, and by 0.2 with 60% more starts, which moved a mean of six sites by 0.1. Most hardly moved, and a few by 1 eV or more. Those starts moved HSE06's vertical levels by 0.4 eV, and formation energies in both HSE06 and r²SCAN by 0.2, apart from two sites in Si₃N₄. Where we compared them, HSE06's gaps of such cells lay from about 1.5 eV under measured ones (SiO₂ and AlN) to about 1 over (Nb₂O₅), so whether a level near an edge is in a real film's gap isn't settled.", "check_against_measurements": "We found no measured level of an identified defect in an amorphous nitride. In HSE06, eleven vertical levels in amorphous oxides were 0.9 eV from measured absorption, photoemission and detrapping energies (root mean square), which misses our bar of 0.6, though an absorption also has the attraction that these leave out. The error in a change was 1.2 eV, against 2.1 for predicting none. HSE06's thermodynamic levels in two silicate glasses failed against redox potentials in melts: under 80% of pairs were in order, and changes were worse than predicting none. A melt compensates each charge and these cells don't, and the errors follow the defect's charge, by about 1 eV for each unit.", "definitions": "A level is the Fermi level at which two relaxed charges are equal in energy, whatever barrier lies between them. A vertical level keeps the atoms of its first charge, and has no attraction between electron and hole. Each method's edges are its own highest filled and lowest empty levels of the same cell with nothing added. They can be tail states, and they and the film's own traps can lie on the miscoordinated atoms that a fast quench leaves. U is the level at which a charge gains an electron less that at which it loses one. It is given only at sites where every carrier is on or beside the defect, and the spin on the Bi changes in both steps with no bond between anions made or broken, so its mean needn't be the difference of the mean levels. A carrier counts as spread if under about half of it lies in a sphere of 15 atoms' volume. So small a cell can't hold a shallow, hydrogen-like state. A state with no unpaired electron is spin-restricted. Each method has its own state of each charge, which is the lowest that it found, except that one with a spread carrier has to be 0.7 eV lower to count, and one with a carrier trapped elsewhere 0.5 eV. Charges that weren't tried can be lower, as the film itself can trap further carriers. A bond is any contact within 0.45 Å of the covalent radii's sum that no third atom bridges at over 80°. Formation energies have the Fermi level at the method's own valence edge, and exchange atoms with rhombohedral Bi and Si. They leave out what the glass itself gained, where undoing the defect shows a gain. If the Bi held all the change, its formal valence would be the charge plus 4. An atom's spin or share is that in its Voronoi cell.", "charges_tried": ["+1", "0", "−1", "−2"], "site": "2 of 6", "place_angstrom": [1.82, 3.86, 1.15], "bonds_of_the_Si_that_was_there_in_r2scan": "O at 1.63, O at 1.65, N at 1.70, N at 1.73 Å", "the_host_cells_atoms_by_number_of_bonds_in_r2scan": {"N": {"3": 44}, "O": {"2": 21, "3": 1}, "Si": {"4": 43, "5": 1}}, "structure_before_relaxing_made_from_the_r2scan_host": {"lattice_angstrom": [[11.263, -0.016, 0.034], [-0.017, 10.903, 0.056], [0.034, 0.056, 10.665]], "positions_angstrom": {"N1": [6.02, 0.72, 3.54], "N2": [8.65, 7.94, 7.77], "N3": [4.71, 7.51, 4.01], "N4": [7.74, 3.04, 8.18], "N5": [6.32, 3.41, 5.76], "N6": [2.37, 7.29, 5.45], "N7": [6.5, 10.7, 0.97], "N8": [9.62, 5.68, 1.91], "N9": [10.69, 3.6, 8.2], "N10": [6.73, 6.62, 5.93], "N11": [1.25, 10.53, 1.09], "N12": [2.36, 8.03, 0.31], "N13": [1.79, 3.39, 8.07], "N14": [4.74, 6.95, 9.86], "N15": [2.64, 7.97, 8.29], "N16": [6.69, 5.69, 8.48], "N17": [4.61, 8.49, 6.54], "N18": [7.08, 6.24, 0.83], "N19": [3.99, 10.61, 2.2], "N20": [11.16, 1.14, 9.6], "N21": [6.16, 3.87, 10.51], "N22": [10.05, 3.63, 3.53], "N23": [0.13, 8.1, 6.72], "N24": [7.45, 0.67, 6.04], "N25": [9.88, 1.01, 4.5], "N26": [3.45, 3.3, 0.99], "N27": [0.91, 2.76, 0.24], "N28": [10.05, 10.53, 7.37], "N29": [9.3, 9.41, 5.38], "N30": [0.41, 9.38, 9.29], "N31": [7.08, 8.58, 10.02], "N32": [9.05, 10.04, 9.87], "N33": [0.37, 3.45, 5.36], "N34": [3.88, 5.75, 7.33], "N35": [4.93, 4.99, 4.56], "N36": [2.87, 6.47, 2.73], "N37": [0.07, 6.18, 4.13], "N38": [4.34, 9.75, 10.13], "N39": [4.14, 2.52, 3.79], "N40": [4.3, 4.11, 8.98], "N41": [4.5, 10.82, 5.25], "N42": [9.05, 2.83, 6.14], "N43": [6.81, 9.15, 4.66], "N44": [0.33, 7.7, 1.61], "O45": [0.87, 5.58, 6.73], "O46": [2.13, 9.99, 6.81], "O47": [8.67, 4.71, 10.08], "O48": [5.34, 8.25, 1.4], "O49": [2.15, 9.01, 3.32], "O50": [10.62, 1.09, 1.84], "O51": [9.45, 7.24, 10.31], "O52": [1.65, 5.37, 0.57], "O53": [4.24, 11.06, 7.78], "O54": [6.55, 0.19, 8.98], "O55": [9.15, 7.69, 3.39], "O56": [7.66, 3.94, 2.01], "O57": [3.64, 3.22, 6.32], "O58": [5.13, 4.85, 2.14], "O59": [8.9, 5.35, 7.1], "O60": [8.79, 10.11, 2.89], "O61": [8.21, 1.54, 2.19], "O62": [2.38, 0.68, 3.57], "O63": [4.5, 1.57, 9.88], "O64": [5.68, 2.27, 1.63], "O65": [7.86, 5.13, 4.17], "O66": [1.39, 3.97, 2.74], "Si67": [9.17, 3.78, 7.54], "Si68": [4.98, 9.83, 1.1], "Si69": [5.76, 7.96, 5.31], "Si70": [3.78, 10.08, 6.59], "Si71": [7.27, 4.25, 9.29], "Si72": [7.35, 10.28, 10.2], "Si73": [10.47, 6.95, 2.75], "Si74": [2.31, 10.43, 2.49], "Si75": [4.16, 0.69, 3.67], "Si76": [7.44, 2.35, 6.53], "Si77": [3.55, 8.22, 9.74], "Si78": [7.74, 6.49, 7.34], "Si79": [1.84, 6.79, 1.35], "Si80": [8.65, 8.37, 9.45], "Si81": [8.77, 5.95, 0.44], "Si82": [2.97, 7.76, 3.92], "Si83": [6.52, 4.7, 1.21], "Si84": [4.6, 3.12, 10.29], "Si85": [6.26, 10.78, 5.0], "Si86": [4.7, 3.4, 5.12], "Si87": [3.39, 7.29, 6.86], "Si88": [8.44, 8.99, 4.02], "Si89": [8.8, 4.58, 2.96], "Si90": [10.44, 10.63, 9.03], "Si91": [3.3, 4.08, 7.65], "Si92": [0.54, 2.77, 9.19], "Si93": [6.69, 1.04, 2.08], "Si94": [9.17, 0.13, 5.87], "Si95": [4.92, 0.19, 9.16], "Si96": [4.42, 5.98, 3.3], "Si97": [4.96, 5.7, 8.7], "Si98": [6.57, 5.06, 5.15], "Si99": [0.39, 1.11, 0.57], "Si100": [9.43, 0.71, 2.86], "Si101": [6.05, 7.44, 0.16], "Si102": [0.29, 4.42, 3.88], "Si103": [0.62, 4.0, 6.96], "Si104": [0.92, 8.96, 0.34], "Si105": [0.73, 6.83, 5.68], "Si106": [1.29, 8.92, 7.8], "Si107": [9.85, 8.82, 6.84], "Si108": [4.48, 3.11, 2.29], "Si109": [10.15, 2.64, 4.91], "Bi110": [1.82, 3.86, 1.15]}}, "gap_in_hse06_ev": 4.63, "gap_in_r2scan_ev": 3.67, "levels": [{"charges": "+1/0", "above_valence_edge_in_hse06_ev": 0.83, "below_conduction_edge_in_hse06_ev": 3.8, "above_valence_edge_in_r2scan_ev": 0.1}, {"charges": "0/−1", "above_valence_edge_in_hse06_ev": 1.3, "below_conduction_edge_in_hse06_ev": 3.32, "above_valence_edge_in_r2scan_ev": 0.67}, {"charges": "−1/−2", "above_valence_edge_in_hse06_ev": 5.05, "below_conduction_edge_in_hse06_ev": -0.42, "above_valence_edge_in_r2scan_ev": 4.28, "notes_on_hse06": ["Here it lies above the conduction edge, so charge −2 is at best metastable."]}], "vertical_levels": [{"from_charge": "+1", "to_charge": "0", "above_valence_edge_in_hse06_ev": 2.04, "below_conduction_edge_in_hse06_ev": 2.58}, {"from_charge": "0", "to_charge": "+1", "above_valence_edge_in_hse06_ev": -0.34, "below_conduction_edge_in_hse06_ev": 4.97, "notes_on_hse06": ["Here it lies within the valence band."]}, {"from_charge": "0", "to_charge": "−1", "above_valence_edge_in_hse06_ev": 2.52, "below_conduction_edge_in_hse06_ev": 2.11}, {"from_charge": "−1", "to_charge": "0", "above_valence_edge_in_hse06_ev": 0.34, "below_conduction_edge_in_hse06_ev": 4.28}, {"from_charge": "−2", "to_charge": "−1", "above_valence_edge_in_hse06_ev": 3.78, "below_conduction_edge_in_hse06_ev": 0.85}], "u_by_charge_in_hse06_ev": {"0": 0.48, "−1": 3.75}, "states_in_hse06": [{"charge": "+1", "unpaired_electrons": 0, "lowest_of_the_charges_tried_at_fermi_levels": "below 0.83 eV", "formation_energy_in_r2scan_ev": 7.98, "correction_included_in_hse06_ev": 0.49, "bonds_of_the_added_Bi": "O at 1.96, N at 1.97, O at 1.97, N at 2.01 Å", "other_minima": [{"uncorrected_energy_over_this_in_hse06_ev": 0.52, "unpaired_electrons": 2, "carriers": "some trapped elsewhere in the film"}], "unpaired_electrons_tried_in_either_method": [0, 2], "starts": {"HSE06": 2, "r²SCAN": 15}, "largest_force_ev_per_angstrom": 0.025, "relaxed_positions_of_atoms_that_moved_over_0.15_angstrom": {"N26": [3.64, 3.14, 0.99], "N27": [0.72, 2.67, 0.19], "N33": [0.27, 3.51, 5.48], "O52": [1.61, 5.66, 0.42], "O64": [5.84, 2.29, 1.64], "O66": [1.52, 4.07, 3.22], "Si79": [1.86, 6.97, 1.39], "Si102": [0.2, 4.54, 4.08], "Si108": [4.65, 3.09, 2.33]}}, {"charge": "0", "unpaired_electrons": 1, "carriers": "on or beside the defect", "lowest_of_the_charges_tried_at_fermi_levels": "above 0.83 eV and below 1.30 eV", "formation_energy_in_r2scan_ev": 8.08, "bonds_of_the_added_Bi": "O at 2.03, N at 2.04, N at 2.09, O at 2.15 Å", "atoms_with_most_spin": [{"atom": "O66", "spin": 0.32, "from_the_added_atom_angstrom": 2.2, "bonds": "Si at 1.61, Bi at 2.15 Å"}, {"atom": "Bi110", "spin": 0.24}, {"atom": "N27", "spin": 0.21, "from_the_added_atom_angstrom": 2.0, "bonds": "Si at 1.71, Si at 1.71, Bi at 2.04 Å"}], "unpaired_electrons_tried_in_either_method": [1], "starts": {"HSE06": 1, "r²SCAN": 19}, "largest_force_ev_per_angstrom": 0.028, "relaxed_positions_of_atoms_that_moved_over_0.15_angstrom": {"N26": [3.62, 3.23, 1.0], "N27": [0.97, 2.54, 0.11], "N33": [0.19, 3.54, 5.59], "N37": [-0.05, 6.33, 4.25], "O52": [1.62, 5.55, 0.47], "O64": [5.86, 2.3, 1.66], "O66": [1.7, 4.27, 3.62], "Si102": [0.24, 4.58, 4.22], "Si103": [0.55, 4.14, 7.11], "Si108": [4.64, 3.09, 2.3], "Bi110": [1.69, 3.81, 1.52]}}, {"charge": "−1", "unpaired_electrons": 0, "carriers": "on or beside the defect", "lowest_of_the_charges_tried_at_fermi_levels": "above 1.30 eV", "formation_energy_in_r2scan_ev": 8.75, "correction_included_in_hse06_ev": 0.06, "bonds_of_the_added_Bi": "N at 2.10, O at 2.10, N at 2.15, O at 2.33 Å", "unpaired_electrons_tried_in_either_method": [0, 2], "starts": {"HSE06": 1, "r²SCAN": 20}, "largest_force_ev_per_angstrom": 0.035, "relaxed_positions_of_atoms_that_moved_over_0.15_angstrom": {"N9": [10.64, 3.67, 8.33], "N20": [11.02, 1.1, 9.52], "N22": [10.17, 3.75, 3.6], "N26": [3.65, 3.26, 1.0], "N27": [1.06, 2.51, 0.07], "N33": [0.18, 3.56, 5.62], "N36": [2.96, 6.6, 2.66], "N37": [-0.17, 6.42, 4.32], "O45": [0.82, 5.72, 6.79], "O52": [1.43, 5.33, 0.82], "O55": [9.01, 7.74, 3.29], "O56": [7.81, 3.97, 1.95], "O64": [5.91, 2.31, 1.68], "O66": [1.77, 4.64, 3.84], "Si99": [0.37, 1.0, 0.45], "Si102": [0.28, 4.68, 4.3], "Si103": [0.55, 4.16, 7.13], "Si105": [0.7, 6.98, 5.73], "Si108": [4.67, 3.11, 2.28], "Bi110": [1.67, 3.49, 1.82]}}, {"charge": "−2", "unpaired_electrons": 1, "carriers": "on or beside the defect", "formation_energy_in_r2scan_ev": 13.03, "correction_included_in_hse06_ev": 0.61, "bonds_of_the_added_Bi": "N at 2.12, O at 2.13, N at 2.35, O at 2.55 Å", "atoms_with_most_spin": [{"atom": "Bi110", "spin": 0.35}, {"atom": "Si102", "spin": 0.13, "from_the_added_atom_angstrom": 2.8, "bonds": "O at 1.58, N at 1.77, N at 1.82, N at 1.88 Å"}], "unpaired_electrons_tried_in_either_method": [1], "starts": {"HSE06": 1, "r²SCAN": 18}, "largest_force_ev_per_angstrom": 0.017, "relaxed_positions_of_atoms_that_moved_over_0.15_angstrom": {"N9": [10.62, 3.67, 8.34], "N22": [10.16, 3.71, 3.61], "N26": [3.6, 3.13, 0.89], "N33": [0.14, 3.56, 5.63], "N37": [-0.1, 6.38, 4.29], "O45": [0.8, 5.72, 6.84], "O52": [1.77, 5.48, 0.45], "O63": [4.7, 1.57, 9.75], "O64": [5.89, 2.33, 1.71], "O66": [1.98, 4.56, 4.2], "Si102": [0.4, 4.63, 4.25], "Si103": [0.54, 4.15, 7.13], "Bi110": [1.55, 3.85, 1.79]}}]}